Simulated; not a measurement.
{"formula": "Ru2O5", "space_group": "C2/m", "property": "band gap", "method": {"name": "HSE06, without phonons or spin–orbit coupling", "program": "dft", "known_error": "In our one test on a magnet of a 4d or 5d metal HSE06's gap was about 2 eV wider than the measured one, and in 44 magnetic insulators of 3d metals it missed by 0.7 eV on average."}, "notes": ["HSE06's band edges were sought on its k-mesh, at points where the ground state's bands lie at or near their edges, and where its own levels pointed to a narrower gap. So a place that symmetry doesn't fix is usually taken from those bands, and is only rough.", "Coordinates of k are in the reciprocal axes of the conventional cell.", "The remaining notes are on the crystal's structure and ground state.", "r²SCAN can choose the wrong magnetic order, or give one to a crystal that really has none."], "caution": "Some of these results are doubtful; see the notes after them.", "structure": {"cell": {"a": 9.386, "b": 3.858, "c": 6.118, "beta": 128.14}, "sites": [["Ru", "4i", 0.087, 0, 0.8009], ["O", "2a", 0, 0, 0], ["O", "4i", 0.141, 0, 0.5435], ["O", "4i", 0.3558, 0, 0.1358]], "relaxed_in": "r²SCAN", "starting_structure": "a calculated one from the Open Quantum Materials Database"}, "values": {"band_gap_eV": 1.71, "gap_type": "indirect", "valence_top_at": "near k = (0.47, 0.49, −0.12)", "conduction_bottom_at": "near k = (0.79, 0.22, 0.18)", "least_direct_gap_eV": 2.01, "least_direct_gap_at": "near k = (0.67, 0.33, 0)"}, "ground_state": {"method": "r²SCAN", "program": "dft", "energy_above_hull_meV_per_atom": 91, "band_gap_eV": 0.44, "magnetic_order": "antiferromagnetic"}, "notes_on_the_results": {"notes": ["HSE06 can hold up moments and open a false gap in a compound of a 4d or 5d metal that is really a metal, as many ruthenates and molybdates are.", "The remaining notes are on the crystal's structure and ground state.", "The crystal's relaxation began in space group P-1 with 7 atoms in the primitive cell, and ended within 0.03 Å of the higher symmetry of space group C2/m.", "The crystal lies 91 meV per atom above another structure of this formula, one from Alexandria in space group C2/c.", "The ground state leaves out spin–orbit coupling, which is strong on Ru, and can change or remove the moments, and with them the order and any gap."]}, "run_times": {"this_property": ["HSE06 single point with band energies (7 atoms, 108 k-points, bands at 8 k-points, spin-polarised): 31 s on 16 vCPUs (AMD EPYC)."]}}